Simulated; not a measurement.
{"formula": "Li4ScPu3Se8", "space_group": "R-3m", "property": "effective masses", "method": {"name": "r²SCAN without spin–orbit coupling or phonons, as the bare bands' conductivity masses, averaged over each edge's carriers at 300 K", "program": "The DFT code and BoltzTraP2 26.3.1"}, "notes": ["A carrier's mass is the harmonic mean over directions.", "The distance to the next band is the least at one k-point, among the states within 0.1 eV of the edge.", "A density-of-states mass is that of one band with both spins which would hold as many carriers.", "Spin–orbit coupling splits a degenerate valence top, and can make the holes' density-of-states mass lighter.", "The moments are held in their order, which a real crystal may have lost at 300 K. Another order, even of nearly the same energy, can halve or double a heavy mass.", "Values are capped at 50 mₑ. A heavier mass is only rough, and the interpolation's noise can make it far too light.", "The calculated cell is nearly 4 copies of a smaller one. That folds the bands, so the next band can be the same one, brought from another wavevector.", "In reality an actinide's 5f bands are much changed by spin–orbit coupling and by correlation, which are left out, so the figures for any edge that is made of them are only a rough guide.", "The remaining notes are on the crystal's structure and ground state.", "A partly filled 5f shell has several states in r²SCAN, and a calculation can end in one that is up to 0.1 eV per atom above the lowest, with another gap and another ranking of the magnetic orders.", "r²SCAN puts the filled 5f levels of plutonium too high and the empty ones too low, so the real gap may be much wider than r²SCAN's.", "With spin–orbit coupling a gap in r²SCAN is usually too narrow, so it needn't be nearer the real one than the gap without.", "r²SCAN can choose the wrong magnetic order, or give one to a crystal that really has none."], "caution": "Some of these results are doubtful; see the notes after them.", "values": {"electron_mass_mₑ": 6.9, "electron_masses_by_direction_mₑ": {"in the ab plane": 5.0, "along c": 28}, "electron_density_of_states_mass_mₑ": 16, "effective_density_of_conduction_states_at_300_K_per_cm3": 1.6e+21, "distance_to_the_next_conduction_band_of_its_spin_eV": 0.0, "distance_to_the_conduction_bottom_of_the_other_spin_eV": 0.55, "hole_mass_mₑ": 45, "hole_masses_by_direction_mₑ": {"in the ab plane": 32, "along c": "over 50"}, "hole_density_of_states_mass_mₑ": 18, "effective_density_of_valence_states_at_300_K_per_cm3": 2e+21, "distance_to_the_next_valence_band_of_its_spin_eV": 0.0, "distance_to_the_valence_top_of_the_other_spin_eV": 1.12}, "structure": {"cell": {"a": 8.197, "c": 19.381}, "sites": [["Li", "3a", 0, 0, 0], ["Li", "9e", 0.5, 0, 0], ["Sc", "3b", 0, 0, 0.5], ["Pu", "9d", 0.5, 0, 0.5], ["Se", "6c", 0, 0, 0.253], ["Se", "18h", 0.1587, 0.8413, 0.5828]], "relaxed_in": "r²SCAN", "starting_structure": "a calculated one from the Alexandria database"}, "ground_state": {"method": "r²SCAN", "program": "dft", "energy_above_hull_meV_per_atom": 6, "magnetic_order": "ferromagnetic", "kind_of_order_is_decided_in_this_method": false}, "notes_on_the_results": {"notes": ["Holes: 32.3 mₑ in the ab plane and 210 along c, with a harmonic mean of 45.0. Their density-of-states mass, that of one band with both spins which would hold as many carriers as all their valleys do, is 18.4 mₑ. Two bands of one spin meet at the edge, to within 5 meV. The other spin's edge lies about 1.12 eV lower.", "The gap of these bands, 0.73 eV, is well under HSE06's, 1.85, so their edges may be other states than the real ones, or have other shapes.", "The remaining notes are on the crystal's structure and ground state.", "The ground state's moments on plutonium are the spins alone, without the orbital moments that spin–orbit coupling brings. The real moments on plutonium, and their order, may be quite different, or they may vanish.", "The magnetic order is undecided, since the lowest states are too close to rank with confidence."], "on_the_method": {"known_error": "We have no test on magnets or on bands as narrow as its electrons' and holes', whose masses depend strongly on the functional, and whose real carriers often hop as small polarons."}}, "run_times": {"this_property": ["r²SCAN single point with band energies, 7 runs (16 atoms, 128 k-points, spin-polarised): from 50 s (bands at 19 k-points) to 3.4 min (bands at 320 k-points) on 16 vCPUs (Intel Xeon), summing to 16 min.", "BoltzTraP2, band interpolation and Boltzmann transport (16 atoms, 16 bands, 392 irreducible k-points): 12 s on 4 vCPUs (Intel Xeon).", "Together these used 4.2 vCPU-hours."]}}